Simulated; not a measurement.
{"formula": "Mg3PdPt2Ga3", "space_group": "P-62m", "property": "plasma frequency and Fermi velocity", "method": {"name": "r²SCAN", "program": "The DFT code and BoltzTraP2 26.3.1", "known_error": "In our tests on 28 metals, its plasma frequencies missed the measured ones by 13% in the median and were mostly too high, most of all in the magnets Fe and FeSn, at 1.7 and 2.6 times the measured."}, "notes": ["BoltzTraP2 interpolated the bands from 1885 irreducible k-points. The sums over the Fermi surface are at 300 K, without spin–orbit coupling. The plasma frequency is Drude's, unscreened. All electrons are taken to have one mean free path λ, which isn't calculated. Correlations that make electrons heavier are left out."], "caution": "The crystal's structure or ground state is in some doubt; see the notes after the results.", "values": {"plasma_frequency_eV": 5.45, "rms_fermi_velocity_1e5_m_per_s": 8.0, "resistivity_times_mean_free_path_1e-16_ohm_m2": 14.4, "lowest_plasma_frequency_eV": 5.08, "highest_plasma_frequency_eV": 5.63, "resistivity_times_mean_free_path_along_best_axis_1e-16_ohm_m2": 14.4, "resistivity_times_mean_free_path_along_worst_axis_1e-16_ohm_m2": 14.4}, "structure": {"cell": {"a": 7.222, "c": 3.255}, "sites": [["Mg", "3f", 0.386, 0, 0], ["Pd", "1a", 0, 0, 0], ["Pt", "2d", "1/3", "2/3", 0.5], ["Ga", "3g", 0.7172, 0, 0.5]], "relaxed_in": "r²SCAN", "starting_structure": "a calculated one from the Open Quantum Materials Database"}, "ground_state": {"method": "r²SCAN", "program": "dft", "energy_above_hull_meV_per_atom": 34, "magnetic_order": "none"}, "notes_on_the_results": {"notes": ["The plasma frequency is 5.63 eV in the ab plane and 5.08 along c, with a root mean square of 5.45. On their own k-mesh, these sums have 0.29 states per eV and atom at the Fermi level.", "The remaining notes are on the crystal's structure and ground state.", "The crystal's relaxation moved far from the starting structure."]}, "run_times": {"this_property": ["r²SCAN single point with band energies, 2 runs (9 atoms, 432 k-points): 39 s (bands at 64 k-points) and 46 s (bands at 132 k-points) on 4 vCPUs (AMD EPYC).", "r²SCAN single point with band energies, 8 runs (9 atoms, 432 k-points): from 12 s (bands at 315 k-points) to 29 s (bands at 943 k-points) on 16 vCPUs (AMD EPYC), summing to 2.5 min.", "BoltzTraP2, band interpolation and Boltzmann transport, 5 runs (9 atoms, 7 bands): from 18 s (315 irreducible k-points) to 56 s (1,885 irreducible k-points) on 4 vCPUs, summing to 2.5 min.", "Together these used 56 vCPU-minutes."]}}